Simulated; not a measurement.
{"formula": "Co2RhIr2", "space_group": "Cmmm", "property": "plasma frequency and Fermi velocity", "method": {"name": "r²SCAN", "program": "The DFT code and BoltzTraP2 26.3.1", "known_error": "In our tests on 28 metals, its plasma frequencies missed the measured ones by 13% in the median and were mostly too high, most of all in the magnets Fe and FeSn, at 1.7 and 2.6 times the measured."}, "notes": ["BoltzTraP2 interpolated the bands from 4992 irreducible k-points. The sums over the Fermi surface are at 300 K, without spin–orbit coupling. The plasma frequency is Drude's, unscreened. All electrons are taken to have one mean free path λ, which isn't calculated. Correlations that make electrons heavier are left out.", "These are the figures of the magnetic order that is given, and can change much with that order.", "The remaining notes are on the crystal's structure and ground state.", "r²SCAN puts the magnetic metals Cr, Fe and Co too low in energy beside many of their compounds, so one that has been made can seem unstable, most of all where that element is among its competing phases.", "r²SCAN can give a metal moments that are too large, or that the real one lacks, and can choose the wrong order."], "values": {"plasma_frequency_eV": 4.51, "rms_fermi_velocity_1e5_m_per_s": 3.15, "resistivity_times_mean_free_path_1e-16_ohm_m2": 8.73, "lowest_plasma_frequency_eV": 2.56, "highest_plasma_frequency_eV": 5.82, "resistivity_times_mean_free_path_along_best_axis_1e-16_ohm_m2": 5.92, "resistivity_times_mean_free_path_along_worst_axis_1e-16_ohm_m2": 23.8}, "structure": {"cell": {"a": 3.965, "b": 12.304, "c": 2.649}, "sites": [["Co", "4i", 0, 0.2029, 0], ["Rh", "2a", 0, 0, 0], ["Ir", "4j", 0, 0.3882, 0.5]], "relaxed_in": "r²SCAN", "starting_structure": "a calculated one from the Alexandria database"}, "ground_state": {"method": "r²SCAN", "program": "dft", "energy_above_hull_meV_per_atom": 60, "magnetic_order": "antiferromagnetic"}, "notes_on_the_results": {"notes": ["The plasma frequency is 5.82 eV along c, 4.54 along a and 2.56 along b, with a root mean square of 4.51. On their own k-mesh, these sums have 1.02 states per eV and atom at the Fermi level.", "The resistivity times λ is 5.92 × 10⁻¹⁶ Ω m² along c, 7.55 along a and 23.8 along b, with a harmonic mean of 8.73."]}, "run_times": {"this_property": ["r²SCAN single point with band energies, 25 runs (10 atoms, 672 k-points, spin-polarised): from 31 s (bands at 320 k-points) to 74 s (bands at 416 k-points) on 16 vCPUs, summing to 21 min.", "BoltzTraP2, band interpolation and Boltzmann transport, 4 runs (10 atoms): from 11 s (32 bands, 120 irreducible k-points) to 48 s (34 bands, 1,852 irreducible k-points) on 4 vCPUs (Intel Xeon), summing to 85 s.", "BoltzTraP2, band interpolation and Boltzmann transport (10 atoms, 34 bands, 4,992 irreducible k-points): 90 s on 32 vCPUs (Intel Xeon).", "Together these used 6.6 vCPU-hours."]}}